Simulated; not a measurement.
{"formula": "Ga3AlP4", "space_group": "P-43m", "property": "a dopant's or impurity's charge states, levels and formation energy", "of": {"defect": "Nb on Al's site"}, "series": ["Guests on Al's site in Ga3AlP4 (P-43m)", "Nb on Al's site in different crystals"], "results": {"r²SCAN": {"method": {"name": "r²SCAN supercell at one k-point, searched from several starting structures in PBEsol, corrected for its size, and set against HSE06's band edges, with the energies of the states that are stable or nearly so from a larger supercell of 96 atoms", "program": "VASP 6.6.1 for the supercells and the alignment of the band edges, and our DFT code for the host's permittivities, gap in HSE06 and competing phases, with our own scripts for the search, the relaxations and the size correction", "known_error": "As it's run here, against 33 measured levels of 4d and 5d metals on a site (21 in Si or Ge), this method was 0.18 eV off on average, or 14% of the gap (35% at worst), and mostly too high, where guessing mid-gap is 26% off. Any that it didn't find in the gap (5) count as at its edge. That passed our mark. The tests of the method as it's run here weren't blind: the calculation, and our rules for which values count, were refined after results on those cases had been seen, though nothing was fitted to them. Formation energies were checked only for 8 interstitial 3d metals in Si, and were 0.43 eV (16%) from measured ones on average, and mostly too low.", "formation_energies": "They are VASP's, all lowered by 0.01 eV, which is our DFT code's difference from it on single points at a charge of 0, each with its own elements. That is because VASP's PAW files here are lighter."}, "values": {"host_band_gap_in_HSE06_eV": 2.29, "stable_charges": [2, 1, 0, -1], "transition_levels": [{"charges": "+2/+1", "above_valence_band_eV": 0.24, "below_conduction_band_eV": 2.05}, {"charges": "+1/0", "above_valence_band_eV": 0.71, "below_conduction_band_eV": 1.58}, {"charges": "0/-1", "above_valence_band_eV": 2.21, "below_conduction_band_eV": 0.08}], "formation_energy_with_fermi_level_at_valence_band_top_eV": {"+2": 1.76, "+1": 2.0, "0": 2.72, "-1": 4.93, "-2": 7.51}, "formation_energy_with_fermi_level_in_mid_gap_eV": 2.72, "growth_for_these_energies": {"favours_the_defect": "most", "chemical_potentials_from_elements_at_0_K_eV": {"Nb": -1.22, "Al": -0.5}, "in_equilibrium_with": ["solid AlP from the Materials Project", "solid NbP from the Materials Project"]}, "unpaired_electrons": {"+2": 0, "+1": 1, "0": 2, "-1": null}, "capture_of_a_carrier": {"charge_before": 1, "captures": "electron", "zero_phonon_line_eV": 1.58, "relaxation_energy_eV": 0.11, "mean_phonon_energy_meV": null, "huang_rhys_factor": null, "classical_barrier_to_nonradiative_capture_eV": null, "emission_peak_if_radiative_eV": 1.46, "emission_width_at_300_K_eV": 0.18}}, "bader_charges": {"method": "Bader's partition of r²SCAN's density in our DFT code, on VASP's structures and spins, in units of e. They are usually much smaller than formal charges.", "by_the_cell's_charge": {"+2": {"guest": 1.61, "atom_that_it_replaces": 2.21, "nearest_neighbours": [{"element": "P", "count": 4, "mean_charge": -0.96, "in_the_perfect_crystal": -1.24}]}, "+1": {"guest": 1.5, "atom_that_it_replaces": 2.21, "nearest_neighbours": [{"element": "P", "count": 4, "mean_charge": -0.99, "in_the_perfect_crystal": -1.24}]}, "0": {"guest": 1.34, "atom_that_it_replaces": 2.21, "nearest_neighbours": [{"element": "P", "count": 4, "mean_charge": -1.01, "in_the_perfect_crystal": -1.24}]}, "−1": {"guest": 1.23, "atom_that_it_replaces": 2.21, "nearest_neighbours": [{"element": "P", "count": 4, "mean_charge": -1.02, "in_the_perfect_crystal": -1.24}]}}}, "second_code": {"method": "Our DFT code repeated the stable states in r²SCAN as single points on VASP's structures and spins, with its own PAW files and its own energies of the elements. It then searched each for a lower electronic state, with the spin free and the atoms held. The structures, the band edges, any change in a larger supercell and any hydrogen-like estimate are taken from the first calculation, so those aren't checked.", "levels_above_valence_band": {"(+2/+1)": {"VASP_eV": 0.24, "dft_eV": 0.24, "difference_as_percent_of_the_gap": 0.2}, "(+1/0)": {"VASP_eV": 0.71, "dft_eV": 0.71, "difference_as_percent_of_the_gap": 0.0}, "(0/−1)": {"VASP_eV": 2.21, "dft_eV": 2.21, "difference_as_percent_of_the_gap": 0.0}}, "formation_energy_from_the_elements_in_mid_gap": {"VASP_eV": 2.0, "dft_eV": 2.0, "difference_as_percent": -0.3}, "search_by_charge": {"+2": "It found no state more than 0.05 eV lower.", "+1": "It found no state more than 0.05 eV lower.", "0": "It found no state more than 0.05 eV lower.", "−1": "It found no state more than 0.05 eV lower."}}, "g0w0": {"method": "Our DFT code ran G₀W₀ from r²SCAN, without spin–orbit coupling, on the host's own cell, with a k-mesh of 3×3×3, and on the defect's closed shells, with the supercell's 48 sites and one k-point. A closed shell's quasiparticle gives the level with the atoms held, and our own code corrects that for the cell's size, taking its charge as a point. VASP's energy of the relaxation that follows is added where an electron leaves, and subtracted where one arrives. A level that takes several electrons at once is the mean of its steps. These levels weren't converged in the cell's size or checked against measurements, and a d or f level can depend strongly on the functional from which G₀W₀ starts.", "host's_gap_eV": 2.5, "levels": {"(+2/+1)": {"r²SCAN's_level_as_percent_of_HSE06's_gap": 11, "G₀W₀'s_level_above_its_valence_band_eV": 0.41, "as_percent_of_its_gap": 16, "steps": [{"from_charge": 2, "to_charge": 1, "G₀W₀'s_level_with_the_atoms_held_eV": 0.48, "r²SCAN's_relaxation_energy_eV": 0.12, "change_in_a_larger_supercell_eV": 0.04}]}}}}, "HSE06": {"method": {"name": "HSE06 supercell at one k-point, with the atoms relaxed from where r²SCAN left them after a search in PBEsol, and corrected for its size, with r²SCAN's changes of energy in a larger supercell of 96 atoms", "program": "Our DFT code, after the semilocal runs in VASP 6.6.1, with our own scripts for the search, the relaxations and the size correction", "known_error": "As it's run here, against 33 measured levels of 4d and 5d metals on a site (21 in Si or Ge), this method was 0.12 eV off on average, or 10% of the gap (32% at worst), and mostly too high, where guessing mid-gap is 26% off. Any that it didn't find in the gap (6) count as at its edge. That passed our mark. The tests of the method as it's run here weren't blind: the calculation, and our rules for which values count, were refined after results on those cases had been seen, though nothing was fitted to them."}, "values": {"host_band_gap_eV": 2.29, "stable_charges": [2, 1, 0, -1], "transition_levels": [{"charges": "+2/+1", "above_valence_band_eV": 0.12, "below_conduction_band_eV": 2.17}, {"charges": "+1/0", "above_valence_band_eV": 0.67, "below_conduction_band_eV": 1.62}, {"charges": "0/-1", "above_valence_band_eV": 2.24, "below_conduction_band_eV": 0.05}], "capture_of_a_carrier": {"charge_before": 1, "captures": "electron", "zero_phonon_line_eV": 1.62, "relaxation_energy_eV": 0.14, "mean_phonon_energy_meV": 38, "huang_rhys_factor": 3.6, "classical_barrier_to_nonradiative_capture_eV": 4.01, "emission_peak_if_radiative_eV": 1.48, "emission_width_at_300_K_eV": 0.21}}}, "DD-RSH-CAM": {"method": {"name": "DD-RSH-CAM supercell at one k-point, with the atoms relaxed from where r²SCAN left them after a search in PBEsol, and corrected for its size, with r²SCAN's changes of energy in a larger supercell of 96 atoms", "program": "Our DFT code, after the semilocal runs in VASP 6.6.1, with our own scripts for the search, the relaxations and the size correction", "known_error": "As it's run here, against 31 measured levels of 4d and 5d metals on a site (21 in Si or Ge), this method was 0.17 eV off on average, or 13% of the gap (32% at worst), and mostly too high, where guessing mid-gap is 25% off. Any that it didn't find in the gap (6) count as at its edge. That passed our mark. It gave no value for 2 more. The tests of the method as it's run here weren't blind: the calculation, and our rules for which values count, were refined after results on those cases had been seen, though nothing was fitted to them."}, "values": {"host_band_gap_eV": 2.37, "stable_charges": [2, 1, 0, -1], "transition_levels": [{"charges": "+2/+1", "above_valence_band_eV": 0.2, "below_conduction_band_eV": 2.17}, {"charges": "+1/0", "above_valence_band_eV": 0.72, "below_conduction_band_eV": 1.66}, {"charges": "0/-1", "above_valence_band_eV": 2.31, "below_conduction_band_eV": 0.06}], "capture_of_a_carrier": {"charge_before": 1, "captures": "electron", "zero_phonon_line_eV": 1.66, "relaxation_energy_eV": 0.14, "mean_phonon_energy_meV": 39, "huang_rhys_factor": 3.6, "classical_barrier_to_nonradiative_capture_eV": 4.15, "emission_peak_if_radiative_eV": 1.52, "emission_width_at_300_K_eV": 0.22}}}}, "agreement": "The functionals r²SCAN, HSE06 and DD-RSH-CAM agree that this defect can turn positive (a donor level) or negative (an acceptor level), and that it is stable at a charge of +2, +1, 0 and −1. A level counts here however deep it is, and needn't dope the crystal. Of the levels that can be compared, (+2/+1) differs most: r²SCAN, HSE06 and DD-RSH-CAM put it 10%, 5% and 8% of the way up their gaps, and differ by 5% of the gap. These results aren't independent: the hybrids start from r²SCAN's structures and spins, or from each other's, and try no other charge, and r²SCAN takes HSE06's band edges. At a charge of −1 their spins differ, with a net moment of 1 μB in r²SCAN, 3 μB in HSE06 and 3 μB in DD-RSH-CAM.", "formation_energy_from_the_elements_in_mid_gap": {"about": "The guest comes from its element at 0 K, and any atom that it replaces returns to its own, so no compound limits their chemical potentials. The Fermi level is in the middle of HSE06's gap, and each method has its own lowest charge there. The elements have r²SCAN's structures and magnetic orders in each method, but for weak moments and moves worth under 0.05 eV, and any change that r²SCAN found in a larger supercell is added in each. Unless it's noted otherwise, the r²SCAN and rev-vdW-DF2 values are VASP's, shifted by our DFT code's difference from it on single points in r²SCAN. The HSE06 value comes from the same code and supercells as its levels, with no dispersion forces. The rev-vdW-DF2 value comes from single points in VASP on r²SCAN's structures and spins, at each charge within 0.5 eV of the lowest in r²SCAN. HSE06's and rev-vdW-DF2's formation energies haven't been checked against measurements. HSE06's value rests on elemental Nb, and a hybrid is poorly suited to a metal with partly filled d bands.", "r²SCAN": {"program": "VASP, shifted towards our DFT code", "charge": 0, "energy_eV": 2.0}, "HSE06": {"program": "our DFT code", "charge": 0, "energy_eV": 2.01, "by_charge_with_fermi_level_at_valence_band_top_eV": {"+2": 1.23, "+1": 1.34, "0": 2.01, "−1": 4.25}}, "rev-vdW-DF2": {"program": "VASP, shifted towards our DFT code", "charge": 0, "energy_eV": 2.43}, "agreement": {"on_the_sign": "they agree", "spread_eV": 0.43, "spread_as_percent_of_the_mean_size": 20}}, "explaining_quantities": {"about": "These are for the first supercell, and the charges that came out stable, except those whose energy is only an estimate. Each functional relaxes from the last one's structure, and stops once it's predicted to gain under 8 meV more (16 in r²SCAN, after its first step), so distances may be a few hundredths of an Å off its own minimum, or still the last one's. One k-point can split bonds that should be equal, by as much as 6% for a soft centre in a narrow gap, and so a splitting of that size doesn't show a real distortion. A guest's move off its site may be false too. Orbitals are Kohn–Sham ones at the supercell's one k-point, which misses the band edges, and count from that functional's own valence-band top with no correction for the cell's charge, so they aren't transition levels. The nearest atoms needn't all be bonded.", "host_band_edges_on_r²SCAN's_structure_with_the_mean_potentials_aligned": {"r²SCAN": {"valence_band_top_eV": 0.0, "conduction_band_bottom_eV": 1.89}, "HSE06": {"valence_band_top_eV": -0.26, "conduction_band_bottom_eV": 2.03}}, "host_static_permittivity_in_r²SCAN_principal_values": [10.9, 10.9, 10.9], "r²SCAN": {"moments_and_shares": "within VASP's atomic spheres", "nearest_atoms_of_the_replaced_atom_Å": {"P": [2.36, 2.36, 2.36, 2.36]}, "by_charge": {"+2": {"no_atom_moved_in_this_functional": true, "nearest_atoms_Å": {"P": [2.39, 2.4, 2.4, 2.4]}, "guest_off_its_site_Å": 0.04, "largest_move_of_a_host_atom_Å": 0.08, "the_cell's_moment_μB": 0, "highest_filled_orbital": {"eV": -0.78, "percent_on_the_guest": 1}, "lowest_empty_orbital": {"eV": 0.5, "percent_on_the_guest": 68}}, "+1": {"nearest_atoms_Å": {"P": [2.44, 2.44, 2.44, 2.44]}, "guest_off_its_site_Å": 0.02, "largest_move_of_a_host_atom_Å": 0.09, "the_cell's_moment_μB": 1, "moment_on_the_guest_μB": 0.68, "highest_filled_orbital": {"eV": 0.21, "percent_on_the_guest": 68}, "lowest_empty_orbital": {"eV": 0.68, "percent_on_the_guest": 71}}, "0": {"nearest_atoms_Å": {"P": [2.46, 2.46, 2.46, 2.46]}, "guest_off_its_site_Å": 0.01, "largest_move_of_a_host_atom_Å": 0.1, "the_cell's_moment_μB": 2, "moment_on_the_guest_μB": 1.25, "highest_filled_orbital": {"eV": 0.55, "percent_on_the_guest": 71}, "lowest_empty_orbital": {"eV": 1.88, "percent_on_the_guest": 43}}, "-1": {"is_settled": false, "nearest_atoms_Å": {"P": [2.43, 2.43, 2.43, 2.43]}, "guest_off_its_site_Å": 0.0, "largest_move_of_a_host_atom_Å": 0.07, "the_cell's_moment_μB": 1, "moment_on_the_guest_μB": 0.75, "highest_filled_orbital": {"eV": 1.72, "percent_on_the_guest": 56}, "lowest_empty_orbital": {"eV": 2.01, "percent_on_the_guest": 31}}}}, "HSE06": {"moments_and_shares": "Hirshfeld's and Voronoi's, in our DFT code", "nearest_atoms_of_the_replaced_atom_Å": {"P": [2.36, 2.36, 2.36, 2.36]}, "by_charge": {"+2": {"no_atom_moved_in_this_functional": true, "nearest_atoms_Å": {"P": [2.39, 2.4, 2.4, 2.4]}, "guest_off_its_site_Å": 0.04, "largest_move_of_a_host_atom_Å": 0.08, "the_cell's_moment_μB": 0, "highest_filled_orbital": {"eV": -0.81, "percent_on_the_guest": 1}, "lowest_empty_orbital": {"eV": 0.96, "percent_on_the_guest": 51}}, "+1": {"nearest_atoms_Å": {"P": [2.42, 2.42, 2.42, 2.42]}, "guest_off_its_site_Å": 0.02, "largest_move_of_a_host_atom_Å": 0.07, "the_cell's_moment_μB": 1, "moment_on_the_guest_μB": 0.76, "highest_filled_orbital": {"eV": 0.03, "percent_on_the_guest": 47}, "lowest_empty_orbital": {"eV": 1.25, "percent_on_the_guest": 53}}, "0": {"nearest_atoms_Å": {"P": [2.44, 2.44, 2.44, 2.44]}, "guest_off_its_site_Å": 0.01, "largest_move_of_a_host_atom_Å": 0.08, "the_cell's_moment_μB": 2, "moment_on_the_guest_μB": 1.45, "highest_filled_orbital": {"eV": 0.42, "percent_on_the_guest": 52}, "lowest_empty_orbital": {"eV": 2.33, "percent_on_the_guest": 22}}, "-1": {"nearest_atoms_Å": {"P": [2.44, 2.45, 2.46, 2.46]}, "guest_off_its_site_Å": 0.14, "largest_move_of_a_host_atom_Å": 0.2, "the_cell's_moment_μB": 3, "moment_on_the_guest_μB": 1.79, "highest_filled_orbital": {"eV": 1.8, "percent_on_the_guest": 31}, "lowest_empty_orbital": {"eV": 2.49, "percent_on_the_guest": 11}}}}, "DD-RSH-CAM": {"moments_and_shares": "Hirshfeld's and Voronoi's, in our DFT code", "nearest_atoms_of_the_replaced_atom_Å": {"P": [2.35, 2.35, 2.35, 2.35]}, "by_charge": {"+2": {"nearest_atoms_Å": {"P": [2.39, 2.39, 2.39, 2.4]}, "guest_off_its_site_Å": 0.02, "largest_move_of_a_host_atom_Å": 0.08, "the_cell's_moment_μB": 0, "highest_filled_orbital": {"eV": -0.8, "percent_on_the_guest": 1}, "lowest_empty_orbital": {"eV": 1.17, "percent_on_the_guest": 50}}, "+1": {"nearest_atoms_Å": {"P": [2.41, 2.41, 2.41, 2.41]}, "guest_off_its_site_Å": 0.02, "largest_move_of_a_host_atom_Å": 0.08, "the_cell's_moment_μB": 1, "moment_on_the_guest_μB": 0.78, "highest_filled_orbital": {"eV": -0.01, "percent_on_the_guest": 45}, "lowest_empty_orbital": {"eV": 1.41, "percent_on_the_guest": 52}}, "0": {"nearest_atoms_Å": {"P": [2.44, 2.44, 2.44, 2.44]}, "guest_off_its_site_Å": 0.01, "largest_move_of_a_host_atom_Å": 0.09, "the_cell's_moment_μB": 2, "moment_on_the_guest_μB": 1.47, "highest_filled_orbital": {"eV": 0.34, "percent_on_the_guest": 51}, "lowest_empty_orbital": {"eV": 2.47, "percent_on_the_guest": 20}}, "-1": {"nearest_atoms_Å": {"P": [2.44, 2.44, 2.45, 2.45]}, "guest_off_its_site_Å": 0.14, "largest_move_of_a_host_atom_Å": 0.2, "the_cell's_moment_μB": 3, "moment_on_the_guest_μB": 1.8, "highest_filled_orbital": {"eV": 1.8, "percent_on_the_guest": 29}, "lowest_empty_orbital": {"eV": 2.63, "percent_on_the_guest": 9}}}}}, "structure": {"host": {"relaxed_in": "r²SCAN", "relaxed_by": "our DFT code", "cell": {"a": 5.459}, "sites": [["Ga", "3c", 0, 0.5, 0.5], ["Al", "1a", 0, 0, 0], ["P", "4e", 0.25, 0.25, 0.25]], "starting_structure": "an ordered model of a disordered alloy, made by putting other elements into a structure from the Materials Project or the Crystallography Open Database and relaxing it with the learned potential PET-OMat"}, "defect_in_r²SCAN": {"supercell_vectors_Å": [[-5.459, -5.459, 5.459], [-5.459, 5.459, 5.459], [-5.459, 0.0, -10.919]], "the_16_nearest_atoms_from_the_guest_by_charge_Å": {"+2": [["P", -1.36, -1.41, 1.37], ["P", 1.36, -1.41, -1.38], ["P", -1.39, 1.37, -1.4], ["P", 1.39, 1.37, 1.39], ["Ga", -0.03, 2.74, 2.76], ["Ga", -2.75, 0.02, 2.75], ["Ga", -2.77, 2.74, 0.03], ["Ga", 2.78, 2.74, -0.04], ["Ga", 0.04, 2.74, -2.78], ["Ga", 2.76, 0.01, -2.77], ["Ga", 2.78, -0.07, 2.76], ["Ga", -2.77, -0.07, -2.77], ["Ga", -2.75, -2.79, -0.06], ["Ga", 0.07, -2.79, 2.76], ["Ga", 2.76, -2.79, 0.04], ["Ga", -0.06, -2.79, -2.77]], "+1": [["P", 1.41, 1.42, 1.39], ["P", -1.39, -1.45, 1.39], ["P", -1.4, 1.42, -1.4], ["P", 1.39, -1.44, -1.39], ["Ga", -2.74, 0.02, 2.74], ["Ga", 2.75, -0.04, 2.74], ["Ga", 2.75, 0.02, -2.75], ["Ga", -2.75, -0.04, -2.76], ["Ga", -0.01, 2.76, 2.76], ["Ga", -2.77, 2.76, 0.01], ["Ga", 0.02, 2.76, -2.77], ["Ga", 0.04, -2.78, 2.75], ["Ga", 2.78, 2.76, -0.03], ["Ga", -2.75, -2.78, -0.04], ["Ga", 2.76, -2.78, 0.02], ["Ga", -0.03, -2.78, -2.77]], "0": [["P", 1.42, 1.42, 1.42], ["P", -1.42, 1.42, -1.42], ["P", 1.42, -1.43, -1.42], ["P", -1.41, -1.43, 1.42], ["Ga", -2.75, -0.01, 2.75], ["Ga", 0.0, 2.75, 2.75], ["Ga", 2.75, -0.02, 2.75], ["Ga", -2.74, -0.02, -2.76], ["Ga", -2.75, 2.75, 0.0], ["Ga", 2.75, 0.0, -2.75], ["Ga", -2.74, -2.76, -0.01], ["Ga", 0.01, 2.75, -2.76], ["Ga", 2.76, 2.75, -0.01], ["Ga", 0.01, -2.76, 2.75], ["Ga", 2.75, -2.76, 0.0], ["Ga", 0.0, -2.76, -2.75]], "-1, not settled": [["P", 1.41, 1.4, 1.4], ["P", 1.4, -1.41, -1.4], ["P", -1.4, -1.41, 1.4], ["P", -1.4, 1.4, -1.4], ["Ga", -2.73, 0.0, 2.73], ["Ga", -2.73, -0.01, -2.74], ["Ga", 2.74, -0.01, 2.74], ["Ga", 2.74, 0.0, -2.74], ["Ga", 0.01, 2.76, 2.74], ["Ga", -0.01, 2.76, -2.74], ["Ga", -0.01, -2.76, 2.74], ["Ga", 2.74, 2.76, 0.0], ["Ga", -2.74, 2.76, -0.01], ["Ga", 0.01, -2.76, -2.74], ["Ga", -2.74, -2.76, 0.01], ["Ga", 2.74, -2.76, -0.02]]}}}, "notes": {"on all the methods": ["Charges from +2 to −2 were calculated, in a supercell of 48 atoms whose images lie 9.5 Å apart. There, at one mean-value k-point, away from Γ, VASP relaxed 38 defect structures with PBEsol, and then, with r²SCAN, the best at each charge that the defect held. A relaxation stops, often at its first step in the second functional, once it is predicted to gain under 4 meV more in the first or 8 meV in the second (16 after its first step), and that gain is counted. One that runs out of steps may have up to 50 meV left. The size correction (after Kumagai and Oba) uses a static permittivity of 10.9. Of the structures in PBEsol, 20 began from random distortions, at charges of +2, +1, 0, −1 and −2. Where PBEsol left other forms near the best there, the lowest few were relaxed in r²SCAN too. That stage found no clearly lower state that is counted.", "Only the nearest neighbours are listed, so longer bonds may be left out.", "Every value leaves out spin–orbit coupling, which in r²SCAN narrows the host's gap by 0.02 eV (1%).", "The host was relaxed with its symmetry kept. On a coarser k-mesh that both codes took, VASP's gap with the supercell's PAW files differs from our DFT code's in HSE06 by +0.000 eV (+0.0%), and in DD-RSH-CAM by +0.007 eV (+0.3%).", "DD-RSH-CAM's share of exact exchange comes from the electronic permittivity in r²SCAN, and wasn't made self-consistent. Fitted to the screening in the random-phase approximation on r²SCAN's bands, its inverse range is 1.25 Å⁻¹.", "The search can still miss a lower structure. In 91 settled defects of a random sample, twelve further random starting structures at each charge that they held lowered the least energy at some Fermi level by over 0.1 eV in 11, in r²SCAN's first supercell. The median of those falls was 0.4 eV (17% of the gap), and the largest 1.9 eV. Counting unstable charges too, 27 of 424 states fell by over 0.1 eV. This record's values include no such further random structures.", "To scale any error here, 0.1 eV is 4.4% of this crystal's gap in HSE06. The tests and other runs of ours that the methods' notes cite mostly used earlier builds of the programs."], "on r²SCAN": ["Aligned by the mean electrostatic potential, HSE06's valence-band top lies 0.26 eV below r²SCAN's, and its conduction-band bottom 0.14 eV above r²SCAN's, whose gap is 1.89 eV with the supercell's settings. Unless it is said below, a deep level stays put while those edges move, so its depth changes by that edge's shift.", "With r²SCAN, VASP also relaxed the states that are stable or nearly so in a larger supercell, of 96 atoms whose images lie 13.4 Å apart, and corrected them likewise. That changed their energies by −0.09 eV at +2, −0.04 eV at +1, −0.04 eV at 0 and −0.01 eV at −1. The results include those changes, while the structures and the relaxation that follows a capture are the first cell's. Any other charge takes the change of the nearest one that was repeated. Counting from the valence-band top, the first cell alone gave (+2/+1) at 0.20 eV; (+1/0) at 0.71 eV; (0/−1) at 2.18 eV.", "At a charge of +2, it has 4 P at 2.40 Å, where Al had 4 P at 2.36 Å. At a charge of +1, with one unpaired electron and 77% of the atoms' spin on one Nb, it has 4 P at 2.44 Å, where Al had 4 P at 2.36 Å. At a charge of 0, with two unpaired electrons and 78% of the atoms' spin on one Nb, it has 4 P at 2.46 Å, where Al had 4 P at 2.36 Å. At a charge of −1, with one unpaired electron and 82% of the atoms' spin on one Nb, it has 4 P at 2.43 Å, where Al had 4 P at 2.36 Å.", "These energies put the crystal 3 meV per atom above its competing phases of other formulas, which is within the functional's error, so it is taken as level with them, which narrows the chemical potentials' range or fixes them.", "At a charge of +1 the defect can capture an electron from the conduction-band bottom, which frees 1.58 eV. The atoms then move, by 1.0 amu^½ Å in mass-weighted distance, and give 0.11 eV to phonons, so the emission peaks at 1.46 eV. Of that relaxation, 0.04 eV is the correction for the cell's size, mostly for the ions' polarisation beyond it. The motion and its forces are only those within the cell. They relax too little within the cell for the phonons' energy to be told from noise, but by a classical estimate the band is 0.18 eV wide at half its height at 300 K. As it came, that energy is 33 meV, for a Huang–Rhys factor of 3.5, which is only for information. The two states' parabolas cross 4.7 eV up, which is the classical barrier to capture without light. Any error in HSE06's gap passes into these energies. This isn't the light of a transition within Nb's own d or f shells, which wasn't calculated. With so little relaxation the barrier can't be told from noise either. In our tests of an earlier version of this method in GaN, emission peaks were 0.15 to 0.9 eV too low, or 4 to 26% of its gap.", "Where Nb has a partly filled d or f shell, its levels are less sure, since r²SCAN misplaces such a shell. The spin isn't settled, since in the first supercell, with three unpaired electrons the charge of −1 lies only about 0.03 eV higher than with one. That near the valence-band top, and at so high a charge, (+2/+1) may not lie in the gap at all, given the error of the correction for the cell's size.", "At a charge of −2, where it isn't stable, the last carriers may be the band's own, which only so small a cell holds near the defect. The level (+2/+1) lies inside r²SCAN's own valence band, and would leave the gap if it moved with that edge to HSE06's. The level (0/−1) lies inside r²SCAN's own conduction band, and would leave the gap if it moved with that edge to HSE06's. The level (0/−1) lies so near the conduction-band bottom that the charge −1 may not be stable.", "The chemical potentials rest on energies at 0 K in r²SCAN, by our DFT code, of the elements, the host and any competing phases, each relaxed within its symmetry and searched for lower magnetic states in small cells. Those phases were picked from lists of known and predicted crystals by earlier calculations and learned potentials' estimates, so one may have been missed. Unmeasured cells that seem to be only the host with a little of the guest weren't counted.", "The formation energy depends only on the difference between the two chemical potentials, and other pairs may give the same."], "on HSE06": ["Our DFT code then relaxed the perfect cell and seven of the defect's structures in HSE06, on the same lattice. The perfect cell's atoms hardly moved. The valence-band top and the gap of 2.29 eV are HSE06's by our DFT code for the crystal's own cell, whose atoms were relaxed likewise, but on a k-mesh and with its symmetry kept. That hardly changed the gap.", "At each structure's end our DFT code searched for a lower electronic state, with the net spin free. The atoms were held in that search, so it can miss a state that is lower only once they have moved. For the states that count it found none more than 0.03 eV lower.", "With r²SCAN, VASP also relaxed the states that are stable or nearly so in a larger supercell, of 96 atoms whose images lie 13.4 Å apart, and corrected them likewise. That changed their energies by −0.09 eV at +2, −0.04 eV at +1, −0.04 eV at 0 and −0.01 eV at −1. HSE06 wasn't run in that cell, and its energies at those charges are given the same changes. Any other charge takes the change of the nearest one that was repeated.", "As the Fermi level rises through the gap, the defect's charge goes from +2 to +1, then 0, then −1. (+2/+1) lies 0.12 eV above the valence-band top and 2.17 eV below the conduction-band bottom. (+1/0) lies 0.67 eV above the valence-band top and 1.62 eV below the conduction-band bottom. (0/−1) lies 2.24 eV above the valence-band top and 0.05 eV below the conduction-band bottom.", "Counting from the valence-band top, the study from r²SCAN's energies, in the same gap, has (+2/+1) at 0.24 eV; (+1/0) at 0.71 eV; (0/−1) at 2.21 eV.", "At a charge of +2, it has 4 P at 2.40 Å, where Al had 4 P at 2.36 Å. At a charge of +1, with one unpaired electron and 76% of the atoms' spin on one Nb, it has 4 P at 2.42 Å, where Al had 4 P at 2.36 Å. At a charge of 0, with two unpaired electrons and 72% of the atoms' spin on one Nb, it has 4 P at 2.44 Å, where Al had 4 P at 2.36 Å. At a charge of −1, with three unpaired electrons and 60% of the atoms' spin on one Nb, it has 4 P at 2.45 Å, where Al had 4 P at 2.36 Å.", "The defect's own relaxation in HSE06 gained 0.00 eV at +2, 0.01 eV at +1, 0.00 eV at 0, 0.01 eV at −1 and 0.01 eV at −2.", "At a charge of +1 the defect can capture an electron from the conduction-band bottom, which frees 1.62 eV. The atoms then move, by 1.1 amu^½ Å in mass-weighted distance, and give 0.14 eV to phonons, so the emission peaks at 1.48 eV. Of that relaxation, 0.04 eV is the correction for the cell's size, mostly for the ions' polarisation beyond it. The motion and its forces are only those within the cell. By the forces that set off that motion, the phonons' mean energy is 38 meV, and so the Huang–Rhys factor is 3.6. That makes the band 0.17 eV wide at half its height in the cold, and 0.21 eV at 300 K. The two states' parabolas cross 4.0 eV up, which is the classical barrier to capture without light. Any error in HSE06's gap passes into these energies. Stiff modes rule the phonons' mean energy, so the Huang–Rhys factor is a lower bound. This isn't the light of a transition within Nb's own d or f shells, which wasn't calculated. This hybrid's light, as it's calculated here, wasn't checked against measurement.", "Where Nb has a partly filled d or f shell, its levels are less sure, since its starting structures and spins come from semilocal functionals, and a hybrid too can misplace such a shell. That near the valence-band top, and at so high a charge, (+2/+1) may not lie in the gap at all, given the error of the correction for the cell's size.", "The level (0/−1) lies so near the conduction-band bottom that the charge −1 may not be stable."], "on DD-RSH-CAM": ["Our DFT code then relaxed the perfect cell and seven of the defect's structures in DD-RSH-CAM, on the same lattice. The perfect cell's atoms moved by up to 0.01 Å, which gained 0.01 eV, and the defect's structures were given the same moves beforehand. The valence-band top and the gap of 2.38 eV are DD-RSH-CAM's by our DFT code for the crystal's own cell, whose atoms were relaxed likewise, but on a k-mesh and with its symmetry kept. That widened the gap by 0.01 eV. DD-RSH-CAM's share of exact exchange falls from 100% at short range to 11% at long range, which is the inverse of the crystal's electronic permittivity, and is half way between at 0.4 Å.", "At each structure's end our DFT code searched for a lower electronic state, with the net spin free. The atoms were held in that search, so it can miss a state that is lower only once they have moved. For the states that count it found none more than 0.03 eV lower.", "With r²SCAN, VASP also relaxed the states that are stable or nearly so in a larger supercell, of 96 atoms whose images lie 13.4 Å apart, and corrected them likewise. That changed their energies by −0.09 eV at +2, −0.04 eV at +1, −0.04 eV at 0 and −0.01 eV at −1. DD-RSH-CAM wasn't run in that cell, and its energies at those charges are given the same changes. Any other charge takes the change of the nearest one that was repeated.", "As the Fermi level rises through the gap, the defect's charge goes from +2 to +1, then 0, then −1. (+2/+1) lies 0.20 eV above the valence-band top and 2.17 eV below the conduction-band bottom. (+1/0) lies 0.72 eV above the valence-band top and 1.66 eV below the conduction-band bottom. (0/−1) lies 2.31 eV above the valence-band top and 0.06 eV below the conduction-band bottom.", "Counting from the valence-band top, the study from r²SCAN's energies, in HSE06's gap of 2.3 eV, has (+2/+1) at 0.24 eV; (+1/0) at 0.71 eV; (0/−1) at 2.21 eV. That puts (+2/+1) 2.05 eV, (+1/0) 1.58 eV and (0/−1) 0.08 eV below HSE06's conduction-band bottom.", "At a charge of +2, it has 4 P at 2.39 Å, where Al had 4 P at 2.35 Å. At a charge of +1, with one unpaired electron and 77% of the atoms' spin on one Nb, it has 4 P at 2.41 Å, where Al had 4 P at 2.35 Å. At a charge of 0, with two unpaired electrons and 73% of the atoms' spin on one Nb, it has 4 P at 2.44 Å, where Al had 4 P at 2.35 Å. At a charge of −1, with three unpaired electrons and 60% of the atoms' spin on one Nb, it has 4 P at 2.45 Å, where Al had 4 P at 2.35 Å.", "The defect's own relaxation in DD-RSH-CAM gained 0.00 eV at +2, 0.00 eV at +1, 0.00 eV at 0, 0.00 eV at −1 and 0.01 eV at −2.", "At a charge of +1 the defect can capture an electron from the conduction-band bottom, which frees 1.66 eV. The atoms then move, by 1.1 amu^½ Å in mass-weighted distance, and give 0.14 eV to phonons, so the emission peaks at 1.52 eV. Of that relaxation, 0.04 eV is the correction for the cell's size, mostly for the ions' polarisation beyond it. The motion and its forces are only those within the cell. By the forces that set off that motion, the phonons' mean energy is 39 meV, and so the Huang–Rhys factor is 3.6. That makes the band 0.17 eV wide at half its height in the cold, and 0.22 eV at 300 K. The two states' parabolas cross 4.2 eV up, which is the classical barrier to capture without light. Any error in DD-RSH-CAM's gap passes into these energies. Stiff modes rule the phonons' mean energy, so the Huang–Rhys factor is a lower bound. This isn't the light of a transition within Nb's own d or f shells, which wasn't calculated. This hybrid's light, as it's calculated here, wasn't checked against measurement.", "Where Nb has a partly filled d or f shell, its levels are less sure, since its starting structures and spins come from semilocal functionals, and a hybrid too can misplace such a shell. That near the valence-band top, and at so high a charge, (+2/+1) may not lie in the gap at all, given the error of the correction for the cell's size.", "The level (0/−1) lies so near the conduction-band bottom that the charge −1 may not be stable."]}, "run_times": ["HSE06 single point, with a search for lower states, in our DFT code, 2 runs (48 atoms): 96 to 280 s each on 8 vCPUs (AMD EPYC, Intel Xeon).", "HSE06 relaxation, with a search for lower states, in our DFT code, 8 runs (48 atoms): 35 to 550 s each on 8 vCPUs (AMD EPYC, Intel Xeon).", "HSE06 band edges of the host in our DFT code (8 atoms): 6 s on 16 vCPUs (AMD EPYC).", "HSE06 relaxation of the host's own cell in our DFT code (8 atoms): 9 s on 8 vCPUs (AMD EPYC).", "HSE06 band edges of the host in our DFT code (8 atoms): 7 s on 8 vCPUs (AMD EPYC).", "DD-RSH-CAM single point, with a search for lower states, in our DFT code, 2 runs (48 atoms): 88 to 133 s each on 8 vCPUs (AMD EPYC).", "DD-RSH-CAM relaxation, with a search for lower states, in our DFT code, 8 runs (48 atoms): 55 to 574 s each on 8 vCPUs (AMD EPYC, Intel Xeon).", "DD-RSH-CAM band edges of the host in our DFT code (8 atoms): 7 s on 16 vCPUs (AMD EPYC).", "DD-RSH-CAM relaxation of the host's own cell in our DFT code (8 atoms): 35 s on 8 vCPUs (Intel Xeon).", "DD-RSH-CAM band edges of the host in our DFT code (8 atoms): 15 s on 8 vCPUs (AMD EPYC).", "HSE06 single point of a reference in our DFT code, 2 runs (1 atoms): 11 to 20 s each on 8 vCPUs (AMD EPYC).", "r²SCAN single point, with a search for lower states, in our DFT code, 5 runs (48 atoms): 32 to 166 s each on 8 vCPUs (AMD EPYC, Intel Xeon).", "r²SCAN single point of a reference in our DFT code, 2 runs (1 atoms): 4 to 7 s each on 8 vCPUs (AMD EPYC, Intel Xeon).", "G₀W₀ of the host in our DFT code (8 atoms): 8 s on 16 vCPUs (AMD EPYC).", "G₀W₀ of a doped supercell in our DFT code (48 atoms): 31 s on 16 vCPUs (AMD EPYC)."]}